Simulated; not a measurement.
{"material": "amorphous SiO₂/largely crystalline HfO₂ with an oxide layer of 50% Cs and 50% Nb", "family": "dipole layers between amorphous silica and largely crystalline hafnia", "design": {"dopant": "Cs", "codopant": "Nb", "share": 50}, "added_cations_1e14_per_cm2": {"Cs": 3.63, "Nb": 3.63}, "method": "Learned potentials made this structure. NEP89 quenched the two films, and PET-MAD relaxed them, and then, with every mass set to 25 u, melted the middle of the stack at 5000 K, held it at 3200 K for 4.5 ps, cooled it to 1400 K in 9 ps and then to 100 K, and relaxed it. r²SCAN at 500 eV (PAW, Γ point, dipole correction) then relaxed it for up to 12 steps, towards 0.12 eV/Å. Atoms tagged 0 stayed where the potentials put them, and those tagged 2 moved as one body. The undoped stacks' and crystalline oxides' values were calculated beforehand in the DFT code, with the same PAW files. A threshold shift is the vacuum step of a blank, which is the same stack with a layer of HfO₂, less this stack's.", "check_against_measurements": "This method missed its check: for six elements, differences between mean shifts were 0.32 V off, where 0.25 was allowed and predicting no change gives 0.44. That supports a large change's direction, and not its size. The other quantities are unchecked. No measured shift was compared for Cs. No measured shift was compared for Nb.", "limits": "There is no silicon channel, gate metal or fixed charge, and the layer was put at the interface by hand. The potentials have no explicit long-range electrostatics. PET-MAD's energies favour large dipoles more than r²SCAN's do, so it probably exaggerates differences between layers. The slab's free faces can set its gap. The melt's height is fixed by an assumed volume for each oxide, which the added thickness mostly repeats.", "note": "This is one small glass. Its step scatters from glass to glass by 0.6 to 1.2 V, depending on the layer, so only the mean of many is a prediction. A state's shares are as the DFT code divides it among the atoms, and another division would give other shares.", "zero_of_the_shifts": "The blank only adds HfO₂ to HfO₂, which should shift nothing, yet its vacuum step lies 0.26 ± 0.05 V from that of the stack with no layer, for an unknown cause. So the zero of these shifts is unsure by about that much, and those from the blank were mostly more negative than the measured ones.", "threshold_shift_of_all_cells_V": {"mean": -1.12, "standard_error": 0.103, "cells": 126, "mean_from_the_stack_with_no_layer": -0.86}, "r2SCAN": {"vacuum_step_hafnia_less_silica_eV": -0.349, "slab_gap_eV": 3.812, "highest_filled_state_shares": {"O": 0.95, "Si": 0.0, "Hf": 0.05, "Cs": 0.0, "Nb": 0.0}, "lowest_empty_state_shares": {"O": 0.28, "Si": 0.0, "Hf": 0.01, "Cs": 0.01, "Nb": 0.71}, "threshold_shift_V": -0.399, "largest_force_left_eV_per_angstrom": 1.046, "dopants": {"Cs": {"effective_coordination_number": 6.16, "oxygen_bond_angstrom": 3.173, "share_of_its_oxygens_on_Si": 0.26, "share_of_its_oxygens_on_Hf": 0.47}, "Nb": {"effective_coordination_number": 4.27, "oxygen_bond_angstrom": 1.9, "share_of_its_oxygens_on_Si": 0.07, "share_of_its_oxygens_on_Hf": 0.6}}, "Si_O_Si_bridges": 48, "oxygens_on_one_Si": 1, "O_O_bonds": 0}, "structure_from_the_learned_potentials": {"cell_angstrom": [10.5, 10.5, 30.0], "elements": "O Si Si O Si Si O O O O O O O O Si Si O Si O O Si O Si O O O O O O O O O Si Si Si Si O Si O O O O O O O O O Si Si Si O O Si O Si Si Si O O Si O Si O O O O O O O O Si O O O O Hf O Hf Hf O O Hf O O Hf O O O O O O O O O Hf O O O O Hf Hf O Hf Hf Hf O O Hf O Hf O O Hf Hf Hf O Hf O Hf Hf O Hf O O O O O O O O O O O O Hf O O Hf O O Hf Hf O O O Cs Cs O Nb O O Cs O O Cs O Nb O O O Nb Nb O O", "tags": "00111101010010011110101010000111100000111001111110000100010111100000100121211221211121122222111212121221122221222221121211111112212111122221121211111111111111111111", "positions_angstrom": [[3.792, 8.636, 7.613], [7.759, 6.128, 5.88], [9.779, 1.129, 9.375], [5.422, 9.492, 12.206], [0.026, 8.743, 8.894], [2.052, 9.653, 11.053], [2.529, 9.743, 5.684], [4.049, 5.289, 9.809], [0.84, 8.974, 7.487], [9.701, 7.334, 9.002], [9.82, 1.981, 8.015], [0.315, 0.647, 5.995], [0.983, 8.766, 10.211], [5.934, 2.507, 5.589], [5.158, 8.145, 8.354], [5.751, 0.528, 11.755], [9.147, 0.332, 12.721], [3.181, 1.194, 9.019], [4.468, 1.495, 12.048], [5.305, 6.587, 7.972], [0.875, 1.66, 11.83], [7.894, 6.068, 7.491], [4.88, 5.38, 11.194], [7.062, 10.428, 5.544], [6.477, 3.071, 9.614], [6.581, 5.103, 5.432], [7.075, 1.338, 7.741], [5.059, 8.904, 5.306], [7.426, 7.683, 5.471], [5.029, 8.306, 9.94], [3.052, 10.459, 10.062], [6.105, 0.522, 10.18], [7.444, 4.074, 10.472], [0.003, 4.905, 6.018], [1.467, 10.311, 6.768], [2.9, 5.617, 5.813], [6.392, 8.9, 7.611], [5.436, 4.038, 5.897], [4.269, 4.099, 12.006], [4.727, 6.763, 12.015], [7.914, 3.396, 11.86], [0.161, 3.307, 5.865], [8.515, 2.015, 5.692], [6.466, 5.29, 10.94], [1.393, 0.13, 12.182], [0.65, 1.477, 10.201], [3.185, 2.558, 9.947], [8.547, 1.81, 12.02], [6.096, 1.61, 8.979], [7.073, 1.446, 6.123], [10.377, 5.223, 7.617], [4.625, 1.343, 8.321], [3.629, 8.592, 5.977], [8.664, 4.868, 9.678], [6.535, 8.962, 5.972], [9.963, 1.967, 6.395], [4.356, 5.309, 8.236], [10.096, 2.441, 12.407], [9.2, 5.596, 5.297], [3.532, 2.712, 11.534], [2.1, 2.651, 12.276], [4.571, 8.299, 11.5], [9.584, 10.051, 9.031], [1.372, 5.433, 5.345], [4.016, 4.548, 5.226], [2.956, 5.472, 7.438], [5.168, 4.098, 7.512], [2.117, 0.875, 7.842], [8.594, 1.52, 10.38], [3.246, 7.139, 5.405], [9.157, 5.873, 8.47], [6.974, 1.172, 12.584], [4.318, 7.367, 24.774], [7.744, 3.814, 21.148], [0.82, 10.181, 24.73], [1.0, 2.501, 19.275], [9.618, 0.124, 15.657], [0.82, 3.561, 23.24], [4.32, 8.813, 23.252], [7.764, 7.576, 17.075], [6.072, 4.976, 22.758], [2.424, 5.161, 20.657], [7.798, 8.902, 21.132], [0.826, 9.032, 21.238], [4.319, 3.56, 23.242], [7.88, 6.175, 15.016], [5.295, 7.302, 15.015], [6.072, 10.226, 22.768], [0.819, 4.926, 24.714], [7.817, 10.18, 24.729], [7.822, 4.928, 24.715], [2.57, 4.975, 22.759], [7.854, 6.273, 20.706], [3.443, 6.57, 17.562], [9.623, 10.004, 20.627], [7.817, 2.123, 24.77], [9.112, 5.996, 18.56], [7.817, 7.367, 24.773], [4.609, 9.214, 17.533], [6.069, 6.223, 24.344], [6.277, 10.255, 20.695], [4.318, 2.121, 24.773], [0.82, 8.814, 23.255], [7.613, 2.566, 19.58], [2.445, 10.108, 20.595], [2.57, 2.446, 22.957], [9.57, 7.7, 22.963], [7.819, 8.814, 23.253], [9.568, 10.226, 22.773], [7.92, 7.711, 19.168], [6.069, 7.7, 22.962], [2.569, 10.227, 22.77], [9.569, 6.221, 24.345], [9.568, 0.979, 24.354], [2.569, 6.222, 24.344], [0.584, 2.054, 17.371], [9.546, 5.081, 20.498], [0.819, 2.123, 24.769], [5.928, 5.389, 20.577], [6.069, 0.975, 24.351], [2.543, 3.931, 18.95], [5.913, 0.23, 17.424], [2.915, 1.405, 19.674], [4.407, 9.439, 21.029], [6.078, 4.006, 19.076], [4.743, 1.886, 17.328], [5.957, 6.977, 19.151], [9.568, 2.448, 22.959], [4.323, 10.179, 24.726], [0.08, 6.572, 15.977], [4.32, 4.926, 24.715], [4.324, 3.839, 21.05], [0.867, 3.647, 21.086], [0.574, 0.78, 20.132], [9.248, 2.054, 16.55], [9.57, 4.975, 22.757], [6.068, 2.447, 22.958], [7.818, 3.562, 23.24], [2.57, 7.701, 22.962], [6.765, 9.568, 18.878], [4.313, 2.769, 19.096], [2.569, 0.977, 24.352], [5.751, 1.433, 19.727], [0.819, 7.367, 24.774], [8.092, 0.962, 20.66], [2.176, 4.517, 15.916], [6.019, 3.907, 14.672], [9.517, 3.34, 19.252], [9.054, 5.932, 16.591], [8.061, 1.929, 14.861], [3.002, 8.574, 11.783], [9.618, 6.545, 12.591], [2.584, 8.713, 19.232], [6.716, 10.021, 15.714], [1.47, 9.215, 16.563], [7.733, 1.585, 17.727], [6.906, 7.874, 15.326], [0.736, 6.123, 20.423], [7.892, 8.696, 13.892], [4.004, 6.386, 20.439], [4.133, 7.712, 18.683], [8.296, 0.089, 14.385], [9.188, 4.06, 16.353], [9.496, 8.915, 19.037]]}, "structure_after_r2SCAN": {"cell_angstrom": [10.5, 10.5, 30.0], "elements": "O Si Si O Si Si O O O O O O O O Si Si O Si O O Si O Si O O O O O O O O O Si Si Si Si O Si O O O O O O O O O Si Si Si O O Si O Si Si Si O O Si O Si O O O O O O O O Si O O O O Hf O Hf Hf O O Hf O O Hf O O O O O O O O O Hf O O O O Hf Hf O Hf Hf Hf O O Hf O Hf O O Hf Hf Hf O Hf O Hf Hf O Hf O O O O O O O O O O O O Hf O O Hf O O Hf Hf O O O Cs Cs O Nb O O Cs O O Cs O Nb O O O Nb Nb O O", "tags": "00111101010010011110101010000111100000111001111110000100010111100000100121211221211121122222111212121221122221222221121211111112212111122221121211111111111111111111", "positions_angstrom": [[3.792, 8.636, 7.613], [7.759, 6.128, 5.88], [9.764, 1.1, 9.358], [5.498, 9.446, 12.213], [0.045, 8.716, 8.895], [2.092, 9.575, 11.026], [2.529, 9.743, 5.684], [4.078, 5.256, 9.815], [0.84, 8.974, 7.487], [9.708, 7.325, 8.98], [9.82, 1.981, 8.015], [0.315, 0.647, 5.995], [1.052, 8.682, 10.168], [5.934, 2.507, 5.589], [5.158, 8.145, 8.354], [5.733, 0.512, 11.766], [8.903, -0.036, 12.361], [3.187, 1.167, 9.019], [4.379, 1.391, 12.074], [5.305, 6.587, 7.972], [0.835, 1.528, 11.849], [7.894, 6.068, 7.491], [4.893, 5.31, 11.227], [7.062, 10.428, 5.544], [6.483, 3.052, 9.628], [6.581, 5.103, 5.432], [7.075, 1.338, 7.741], [5.059, 8.904, 5.306], [7.426, 7.683, 5.471], [5.03, 8.296, 9.935], [3.058, 10.416, 10.036], [6.057, 0.5, 10.183], [7.482, 4.032, 10.492], [0.003, 4.905, 6.018], [1.467, 10.311, 6.768], [2.9, 5.617, 5.813], [6.392, 8.9, 7.611], [5.436, 4.038, 5.897], [4.219, 4.033, 12.008], [4.726, 6.719, 12.0], [8.087, 3.332, 11.802], [0.161, 3.307, 5.865], [8.515, 2.015, 5.692], [6.472, 5.202, 10.988], [1.386, 0.021, 12.145], [0.606, 1.468, 10.221], [3.157, 2.517, 9.962], [8.483, 1.622, 11.962], [6.1, 1.598, 8.991], [7.073, 1.446, 6.123], [10.377, 5.223, 7.617], [4.625, 1.343, 8.321], [3.629, 8.592, 5.977], [8.67, 4.859, 9.663], [6.535, 8.962, 5.972], [9.963, 1.967, 6.395], [4.356, 5.309, 8.236], [10.02, 2.087, 12.561], [9.2, 5.596, 5.297], [3.489, 2.642, 11.554], [2.026, 2.578, 12.273], [4.622, 8.259, 11.503], [9.614, 10.023, 9.025], [1.372, 5.433, 5.345], [4.016, 4.548, 5.226], [2.956, 5.472, 7.438], [5.168, 4.098, 7.512], [2.117, 0.875, 7.842], [8.542, 1.472, 10.303], [3.246, 7.139, 5.405], [9.157, 5.873, 8.47], [6.903, 1.307, 12.528], [5.073, 6.037, 24.513], [8.526, 2.507, 20.897], [1.575, 8.851, 24.468], [1.754, 1.183, 19.034], [10.452, -0.555, 15.008], [1.575, 2.231, 22.978], [5.075, 7.483, 22.991], [8.573, 6.383, 16.781], [6.827, 3.646, 22.497], [3.185, 3.841, 20.402], [8.55, 7.567, 20.861], [1.577, 7.71, 20.97], [5.074, 2.23, 22.98], [8.876, 5.15, 14.658], [6.286, 6.272, 14.569], [6.827, 8.896, 22.507], [1.574, 3.596, 24.453], [8.572, 8.85, 24.468], [8.577, 3.597, 24.453], [3.325, 3.645, 22.497], [8.597, 4.958, 20.43], [4.323, 5.286, 17.189], [10.377, 8.687, 20.376], [8.572, 0.793, 24.509], [9.874, 4.745, 18.287], [8.572, 6.037, 24.512], [5.372, 7.982, 17.24], [6.824, 4.892, 24.083], [7.025, 8.922, 20.443], [5.072, 0.791, 24.511], [1.575, 7.484, 22.994], [8.357, 1.231, 19.371], [3.196, 8.755, 20.324], [3.325, 1.116, 22.696], [10.325, 6.37, 22.702], [8.574, 7.484, 22.992], [10.323, 8.896, 22.512], [8.661, 6.424, 18.907], [6.824, 6.37, 22.7], [3.324, 8.897, 22.509], [10.324, 4.891, 24.083], [10.323, -0.351, 24.092], [3.324, 4.892, 24.083], [1.315, 0.81, 17.124], [10.286, 3.775, 20.222], [1.574, 0.793, 24.508], [6.675, 4.078, 20.309], [6.824, -0.355, 24.09], [3.298, 2.611, 18.695], [6.682, -0.994, 17.21], [3.656, 0.082, 19.443], [5.155, 8.099, 20.762], [6.83, 2.675, 18.838], [5.473, 0.624, 17.081], [6.716, 5.642, 18.85], [10.323, 1.118, 22.698], [5.078, 8.849, 24.465], [0.97, 5.453, 15.816], [5.075, 3.596, 24.454], [5.077, 2.515, 20.795], [1.599, 2.309, 20.81], [1.318, -0.58, 19.783], [9.956, 0.987, 16.365], [10.325, 3.645, 22.496], [6.822, 1.117, 22.697], [8.573, 2.232, 22.979], [3.325, 6.371, 22.701], [7.493, 8.241, 18.625], [5.05, 1.448, 18.868], [3.324, -0.353, 24.091], [6.496, 0.079, 19.428], [1.574, 6.037, 24.512], [8.823, -0.367, 20.449], [2.808, 3.2, 15.716], [6.548, 3.208, 15.003], [10.236, 2.04, 18.936], [9.909, 4.821, 16.322], [8.332, 0.863, 14.949], [3.059, 8.56, 11.813], [10.602, 5.466, 12.376], [3.35, 7.375, 18.941], [7.537, 8.844, 15.484], [2.053, 8.216, 16.422], [8.54, 0.253, 17.555], [7.883, 6.816, 14.962], [1.492, 4.793, 20.189], [8.862, 7.802, 13.606], [4.754, 5.053, 20.125], [4.929, 6.444, 18.341], [8.839, -0.728, 14.091], [10.019, 2.943, 16.03], [10.232, 7.636, 18.762]]}, "run_times": ["melt and quench of 2 cells with the learned potential PET-MAD, 64 runs (164 atoms): 2,175 to 7,073 s each on 4 vCPUs (AMD EPYC, Intel Xeon).", "r²SCAN relaxation, 127 runs (164 atoms): 113 to 1,420 s each on 16 vCPUs (AMD EPYC, Intel Xeon).", "HSE06 single point, 4 runs (164 atoms): 481 to 994 s each on 16 vCPUs (AMD EPYC, Intel Xeon)."]}